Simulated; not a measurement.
{"formula": "Zr2TaPt", "space_group": "P4/mmm", "property": "orbital make-up of the electronic states", "method": {"name": "r²SCAN, with Löwdin's projections of the states", "program": "our DFT code", "known_error": "In our tests on 61 crystals, our DFT code and VASP agreed within 0.05 eV on a centre and 1 point on a share nine times in ten, but another choice of orbitals often changes a share by 10 to 60% of itself, and typically moves a centre by 0.1 eV, or by 0.3 for an early metal's d and 0.7 for a metal's p."}, "notes": ["Our DFT code projects the states on free atoms' orbitals, made orthogonal by Löwdin's method, and our own script averages over energy, so counts and shares are approximate.", "A shell's centre is the mean energy of the middle 80% of its filled states, over all its element's atoms, and its marks are the means around their 10% and 90% points. Its count includes its share of the bonds, so a formally empty shell has one too.", "Energies are from the Fermi level, and states are counted down to −12 eV, or −17 for Zr 4d and Ta 5d. A shell may have gaps between its marks, so its centre is a mean and needn't be a level. Weight in a distant band can pull a mark far out, and the centre too.", "Densities of states are of both spins, and are converged to about 5%, except beside narrow peaks and in dips. Those at the Fermi level are averaged over about 0.1 eV, so beside a steep edge they take in its tail.", "The rest of the states lies in shells that aren't named, such as most elements' outer s, or in no orbital, as between the atoms. Most metals' empty p shells aren't projected on, so their neighbours' counts and shares take in part of that weight.", "These states are calculated without spin–orbit coupling, which would split Pt 5d and Ta 5d."], "structure": {"cell": {"a": 3.367, "c": 6.799}, "sites": [["Zr", "2g", 0, 0, 0.2566], ["Ta", "1c", 0.5, 0.5, 0], ["Pt", "1d", 0.5, 0.5, 0.5]], "relaxed_in": "r²SCAN", "starting_structure": "a calculated one from the Alexandria database"}, "values": {"filled_shells": {"Zr 4d": {"electrons_per_atom": 3.1, "centre_eV": -2.12, "lower_mark_eV": -4.8, "upper_mark_eV": -0.4}, "Ta 5d": {"electrons_per_atom": 4.0, "centre_eV": -1.44, "lower_mark_eV": -3.4, "upper_mark_eV": -0.3}, "Pt 5d": {"electrons_per_atom": 8.9, "centre_eV": -4.02, "lower_mark_eV": -5.0, "upper_mark_eV": -2.2}}, "states_at_the_fermi_level_per_eV_per_atom": 0.78, "mean_states_per_eV_per_atom_in_ranges_from_the_fermi_level": {"−1.5 to 0 eV": 1.05, "−0.3 to 0 eV": 0.83, "0 to 0.3 eV": 0.74, "0 to 1.5 eV": 0.87}, "shares_at_the_fermi_level_percent": {"Zr 4d": 43, "Ta 5d": 36, "Pt 5d": 6, "the rest": 15}, "states_at_the_fermi_level_per_eV_per_atom_of_its_element": {"Zr 4d": 0.68, "Ta 5d": 1.13, "Pt 5d": 0.19}}, "ground_state": {"method": "r²SCAN", "program": "our DFT code", "energy_above_hull_meV_per_atom": 102, "magnetic_order": "none"}, "notes_on_the_results": {"notes": ["Within 1.5 eV of the Fermi level the density of states, per eV and atom and averaged over about 0.1 eV, is highest (1.51) at −1.40 eV. It stays above half of that from −1.83 to +0.08 eV, which reaches beyond those 1.5 eV. Within 1.5 eV of the Fermi level it is lowest (0.53) at the upper end of that range."]}, "run_times": {"this_property": ["Our DFT code, r²SCAN single point with density of states (4 atoms, 726 k-points, 4,000-point k-mesh for the density of states): 40 s on 4 vCPUs (Intel Xeon)."]}}